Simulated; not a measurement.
{"formula": "Ba2LaSbO6", "space_group": "R-3", "property": "point defect", "of": {"defect": "N on O's site"}, "method": {"name": "r²SCAN supercell at one k-point, searched from several starting structures in PBEsol, relaxed in VASP, given its energies by single points in our DFT code, corrected for its size, and set against HSE06's band edges", "program": "VASP 6.6.1 for the supercells' structures, with our DFT code for their energies, our DFT code for the band edges and the permittivity, and pydefect 0.10.1 for the correction", "known_error": "Twenty-four acceptors' levels were 0.26 eV from measured ones on average, and mostly too deep; formation energies were 0.5 eV off for Schottky and Frenkel pairs, nearly all in halides, and a like calculation of neutral oxygen vacancies was 0.8 eV off. All those tests but the oxygen vacancies' had VASP's energies for the supercells, and not our DFT code's. The cells weren't relaxed again in our DFT code, which would usually change the energies only slightly. A capture's relaxation and emission peak are more sensitive to that."}, "notes": ["Charges from +3 to −1 were calculated, in a supercell of 60 atoms whose images lie 10.5 Å apart. There, at one mean-value k-point, away from Γ, VASP relaxed 18 defect structures with PBEsol, and then, with r²SCAN, the best at each charge that the defect held. A relaxation stops, often at its first step in the second functional, once it is predicted to gain under 4 meV more in the first or 8 meV in the second, and that gain is counted. One that runs out of steps may have up to 50 meV left. The size correction (after Kumagai and Oba) uses a static permittivity of 20 to 27 by axis.", "The remaining notes are on the crystal's structure and ground state.", "The gap in r²SCAN is typically 20 to 30% too narrow, by our tests."], "caution": "Some of these results are doubtful; see the notes after them.", "values": {"host_band_gap_eV": 5.85, "stable_charges": null, "transition_levels": [{"charges": "+3/+2", "above_valence_band_eV": null, "below_conduction_band_eV": null}, {"charges": "+2/0", "above_valence_band_eV": null, "below_conduction_band_eV": null}, {"charges": "0/-1", "above_valence_band_eV": 2.27, "below_conduction_band_eV": 3.58}], "formation_energy_with_fermi_level_at_valence_band_top_eV": {"+3": null, "+2": -0.3, "+1": null, "0": 3.06, "-1": 5.34}, "formation_energy_with_fermi_level_in_mid_gap_eV": 2.41, "growth_for_these_energies": {"favours_the_defect": "most", "chemical_potentials_from_elements_at_0_K_eV": {"N": -1.03, "O": -3.23}, "in_equilibrium_with": ["N₂ gas at 1000 K and 1 bar", "solid BaO from the Materials Project", "solid BaLa₂O₄ from the Materials Project", "solid Ba₃Sb₄O from the Materials Project"]}, "unpaired_electrons": {"+3": null, "+2": 1, "0": 1, "-1": 0}, "capture_of_a_carrier": {"charge_before": 0, "captures": "electron", "zero_phonon_line_eV": 3.58, "relaxation_energy_eV": null, "mean_phonon_energy_meV": null, "huang_rhys_factor": null, "classical_barrier_to_nonradiative_capture_eV": null, "emission_peak_if_radiative_eV": null, "emission_width_at_300_K_eV": null}}, "structure": {"cell": {"a": 6.14, "c": 14.852}, "sites": [["Ba", "6c", 0, 0, 0.2517], ["La", "3a", 0, 0, 0], ["Sb", "3b", 0, 0, 0.5], ["O", "18f", 0.031, 0.4669, 0.2441]], "relaxed_in": "r²SCAN", "starting_structure": "a calculated one from the Materials Project"}, "ground_state": {"method": "r²SCAN", "program": "our DFT code", "energy_above_hull_meV_per_atom": 0, "magnetic_order": "none"}, "notes_on_the_results": {"notes": ["Aligned by the mean electrostatic potential, HSE06's valence-band top lies 0.77 eV below r²SCAN's, and its conduction-band bottom 0.24 eV above r²SCAN's, whose gap is 4.85 eV with the supercell's settings. These values leave out spin–orbit coupling, which hardly changes the ground state's gap. Unless it is said below, a deep level stays put while those edges move, so its depth changes by that edge's shift.", "The formation energies and levels are from single points in our DFT code with r²SCAN, at the same k-point, on the structures that VASP relaxed: the perfect cell's and the defect's at charges of +3, +2, +1, 0 and −1. The elements' energies are our DFT code's too, as the chemical potentials are. The structures, the spins, the orbitals that decide which states count and the relaxation that follows a capture are VASP's. So are r²SCAN's own gap and band edges above, and the energy by which the perfect crystal traps a carrier, which therefore compares only roughly with the energies here.", "At a charge of −1, it has 1 Sb at 1.99 Å, 1 La at 2.30 Å and 1 Ba at 2.85 Å, where O had 1 Sb at 2.00 Å, 1 La at 2.37 Å and 1 Ba at 2.78 Å. At a charge of 0, with one unpaired electron and 79% of the atoms' spin on one N, it has 1 Sb at 2.05 Å, 1 La at 2.45 Å and 1 Ba at 2.85 Å, where O had 1 Sb at 2.00 Å, 1 La at 2.37 Å and 1 Ba at 2.78 Å. At a charge of +2, with one unpaired electron and 87% of the atoms' spin on one N and one O, it has 1 O at 1.36 Å and 1 Sb at 2.07 Å, where O had 1 Sb at 2.00 Å, 1 La at 2.37 Å and 1 Ba at 2.78 Å (of which 1 Ba is now 3.81 Å away and 1 La is now 2.76 Å away), and lies 1.0 Å off the site, and one O atom has moved 0.8 Å off its site. At a charge of +3, it has 1 O at 1.28 Å and 1 Sb at 2.06 Å, where O had 1 Sb at 2.00 Å, 1 La at 2.37 Å and 1 Ba at 2.78 Å (of which 1 Ba is now 4.14 Å away and 1 La is now 2.91 Å away), and lies 1.2 Å off the site, and one O atom has moved 0.9 Å off its site.", "At a charge of 0 the defect can capture an electron from the conduction-band bottom, which frees 3.58 eV. The energy that the atoms then give to phonons is too sensitive to the small forces that were left on the initial structure, so it isn't given, and nor is what follows from it. Any error in HSE06's gap passes into these energies. The electron is taken from its band's edge, though by this method it first traps itself in this crystal, by 0.93 eV, which would lower the zero-phonon line by as much.", "Much of the conduction-band bottom lies on La, whose 4f levels r²SCAN misplaces, so the defect's levels are less sure than usual.", "N₂ and O₂ are taken as no richer than at 1000 K and 1 bar, and all else is at 0 K. With the Fermi level near enough to the valence-band top, or less than 0.52 eV below the conduction-band bottom, its energy is below zero, so it would form until it had pushed the Fermi level back.", "By this method, the last hole at a charge of +3 is bound hardly more deeply, if at all, than one that traps itself in the perfect crystal, which gains 0.60 eV with its self-interaction avoided. So it may belong or pass to the host, and that charge may not be stable. Only the nearest neighbours are listed, so longer bonds may be left out. HSE06 often makes so wide a gap too narrow, by a few tenths of an eV or, in the widest, by over 2 eV, so levels may lie further from one edge or both than is given, and one just inside the true gap may be missed. The edges' error also passes into the formation energies of charged states, and of those with a shallow or localised carrier.", "With two or more holes, this defect may have a lower structure than the search found, since the atoms around it can then bond or move in more ways than were tried. So the values that this is likeliest to change aren't given, and the others are for the structures that were found."]}, "run_times": {"this_property": ["Our DFT code, r²SCAN single point, 7 runs: from 7 s (10 atoms, 4×4×4 k-mesh) to 72 s (60 atoms, 1 k-point, spin-polarised) on 4 vCPUs, summing to 5.2 min.", "Our DFT code, HSE06 single point with band energies (10 atoms, 3×3×3 k-mesh, bands at 1 k-point): 16 s on 16 vCPUs (AMD EPYC).", "Our DFT code, r²SCAN single point with band energies (10 atoms, 5×5×5 k-mesh, bands at 4 k-points): 10 s on 4 vCPUs (AMD EPYC).", "Our DFT code, r²SCAN DFPT Γ-point phonons, permittivity and Born charges with their ground state (10 atoms, 4×4×4 k-mesh, further k-points of its own for the field's response): 22 s on 16 vCPUs (AMD EPYC).", "pydefect, finite-size charge corrections, 22 runs: 2 to 3 s each on 4 vCPUs (AMD EPYC), summing to 54 s.", "Its runs, timed or not, include those on the perfect crystal, and any on an element, but not those behind its hull of competing phases."]}}